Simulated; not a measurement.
{"material": "amorphous SiO₂/largely crystalline HfO₂ with an oxide layer of 75% Pa and 25% V", "family": "dipole layers between amorphous silica and largely crystalline hafnia", "design": {"dopant": "V", "codopant": "Pa", "share": 75}, "added_cations_1e14_per_cm2": {"Pa": 5.44, "V": 1.81}, "method": "Learned potentials made this structure. NEP89 quenched the two films, and PET-MAD relaxed them, and then, with every mass set to 25 u, melted the middle of the stack at 5000 K, held it at 3200 K for 4.5 ps, cooled it to 1400 K in 9 ps and then to 100 K, and relaxed it. r²SCAN at 500 eV (PAW, Γ point, dipole correction) then relaxed it for up to 12 steps, towards 0.12 eV/Å. Atoms tagged 0 stayed where the potentials put them, and those tagged 2 moved as one body. The undoped stacks' and crystalline oxides' values were calculated beforehand in the DFT code, with the same PAW files. A threshold shift is the vacuum step of a blank, which is the same stack with a layer of HfO₂, less this stack's.", "check_against_measurements": "This method missed its check: for six elements, differences between mean shifts were 0.32 V off, where 0.25 was allowed and predicting no change gives 0.44. That supports a large change's direction, and not its size. The other quantities are unchecked. No measured shift was compared for Pa. No measured shift was compared for V.", "limits": "There is no silicon channel, gate metal or fixed charge, and the layer was put at the interface by hand. The potentials have no explicit long-range electrostatics. PET-MAD's energies favour large dipoles more than r²SCAN's do, so it probably exaggerates differences between layers. The slab's free faces can set its gap. The melt's height is fixed by an assumed volume for each oxide, which the added thickness mostly repeats.", "note": "This is one small glass. Its step scatters from glass to glass by 0.6 to 1.2 V, depending on the layer, so only the mean of many is a prediction. A state's shares are as the DFT code divides it among the atoms, and another division would give other shares.", "zero_of_the_shifts": "The blank only adds HfO₂ to HfO₂, which should shift nothing, yet its vacuum step lies 0.26 ± 0.05 V from that of the stack with no layer, for an unknown cause. So the zero of these shifts is unsure by about that much, and those from the blank were mostly more negative than the measured ones.", "threshold_shift_of_all_cells_V": {"mean": -0.267, "standard_error": 0.06, "cells": 127, "mean_from_the_stack_with_no_layer": -0.001}, "r2SCAN": {"vacuum_step_hafnia_less_silica_eV": -1.228, "slab_gap_eV": 2.353, "highest_filled_state_shares": {"Si": 0.0, "O": 0.9, "Hf": 0.03, "Pa": 0.06, "V": 0.0}, "lowest_empty_state_shares": {"Si": 0.01, "O": 0.26, "Hf": 0.02, "Pa": 0.0, "V": 0.7}, "threshold_shift_V": -0.312, "largest_force_left_eV_per_angstrom": 0.109, "dopants": {"Pa": {"effective_coordination_number": 6.23, "oxygen_bond_angstrom": 2.235, "share_of_its_oxygens_on_Si": 0.13, "share_of_its_oxygens_on_Hf": 0.73}, "V": {"effective_coordination_number": 3.89, "oxygen_bond_angstrom": 1.714, "share_of_its_oxygens_on_Si": 0.25, "share_of_its_oxygens_on_Hf": 0.5}}, "Si_O_Si_bridges": 42, "oxygens_on_one_Si": 12, "O_O_bonds": 0}, "structure_from_the_learned_potentials": {"cell_angstrom": [10.5, 10.5, 30.0], "elements": "Si O Si O O O O Si Si Si O Si Si O O O O O Si O O O Si Si O O Si O O Si Si O Si O O O O O Si O O Si O O O O O Si Si O O O O Si Si O O O O O O Si Si O O O O Si O Si O O O Hf Hf O Hf Hf O Hf Hf O O O O O O O O O Hf Hf Hf O O O O O O O Hf Hf Hf Hf O O O O Hf O O O Hf O O Hf O O O O O Hf O O O O O Hf O O O O Hf O Hf Hf Hf Hf O O O O O Hf O O O O O Pa O O O O O Pa V O O O Pa V O O O O Pa O O Pa Pa O", "tags": "1111100100001101100111010101011000010011100001010010110000011100101110112221112112112111112221111212111212121111121222121121221211121111121112211111111111111111111111111111", "positions_angstrom": [[7.398, 5.591, 9.854], [2.565, 8.164, 11.124], [1.837, 10.344, 13.534], [1.381, 9.366, 14.685], [7.302, 0.002, 9.984], [4.228, 0.771, 6.07], [3.615, 0.023, 8.425], [10.107, 6.372, 10.138], [8.544, 1.323, 6.186], [1.654, 8.799, 6.69], [7.317, 7.693, 6.168], [6.32, 3.353, 6.222], [9.234, 5.396, 14.048], [6.834, 4.085, 9.82], [10.498, 6.438, 8.612], [8.944, 5.273, 10.219], [8.907, 3.994, 13.277], [3.289, 8.769, 6.521], [4.272, 9.977, 7.04], [6.785, 6.524, 11.039], [10.452, 2.298, 11.853], [9.157, 8.044, 18.242], [1.027, 1.058, 5.902], [5.758, 3.048, 9.237], [3.034, 5.487, 8.087], [6.126, 0.448, 12.451], [7.544, 6.204, 6.81], [9.484, 7.757, 10.732], [8.376, 9.32, 8.05], [3.888, 8.922, 11.646], [5.99, 0.372, 10.816], [3.107, 3.1, 7.196], [0.102, 6.146, 7.032], [7.594, 2.522, 5.638], [7.888, 10.376, 5.77], [8.635, 1.311, 13.483], [9.104, 5.886, 6.503], [1.35, 9.315, 8.232], [0.391, 0.934, 11.052], [9.765, 0.375, 10.02], [0.922, 6.036, 11.022], [2.081, 4.222, 7.732], [1.308, 1.248, 7.507], [0.946, 4.78, 6.724], [2.177, 1.953, 5.123], [0.808, 10.478, 12.309], [8.712, 1.345, 7.831], [1.711, 7.06, 12.008], [7.343, 9.203, 6.77], [6.665, 4.953, 6.23], [6.715, 8.054, 13.936], [1.139, 9.95, 5.643], [4.787, 9.768, 10.625], [3.17, 4.768, 9.616], [8.544, 0.18, 8.954], [5.803, 9.532, 7.162], [6.145, 2.661, 7.701], [0.892, 7.412, 6.382], [7.179, 6.339, 8.389], [9.772, 10.498, 18.288], [1.764, 3.898, 9.314], [9.65, 2.542, 13.294], [2.012, 0.276, 8.618], [4.918, 3.121, 5.385], [2.633, 6.452, 13.187], [10.025, 1.533, 5.541], [1.732, 0.886, 10.094], [9.464, 7.918, 12.362], [4.368, 3.755, 9.39], [3.613, 2.255, 5.896], [3.419, 5.361, 11.064], [8.701, 9.22, 12.816], [1.967, 9.664, 23.028], [8.973, 7.993, 24.158], [0.234, 5.556, 22.55], [0.221, 6.101, 20.605], [8.906, 2.644, 21.989], [4.497, 1.16, 13.73], [8.983, 4.567, 23.055], [2.009, 6.083, 15.164], [5.548, 7.667, 20.275], [7.224, 6.748, 24.286], [7.289, 1.282, 21.821], [7.181, 3.7, 21.295], [5.472, 1.601, 23.732], [2.05, 7.22, 18.67], [2.646, 4.2, 14.372], [4.355, 2.426, 15.326], [9.141, 5.515, 18.83], [4.945, 7.062, 18.4], [3.714, 0.265, 23.565], [7.216, 0.265, 23.577], [5.471, 8.001, 24.151], [3.972, 9.028, 20.43], [3.767, 3.67, 21.533], [4.459, 2.799, 12.621], [0.808, 7.29, 16.326], [3.726, 9.187, 24.868], [5.472, 10.018, 18.111], [8.974, 1.597, 23.748], [2.108, 8.047, 20.45], [3.904, 4.645, 12.885], [3.245, 5.697, 18.583], [3.734, 5.56, 22.548], [3.722, 6.34, 20.598], [1.973, 1.601, 23.73], [7.236, 6.4, 20.663], [1.962, 7.094, 22.351], [7.104, 2.865, 19.151], [3.73, 1.142, 21.749], [7.228, 8.802, 19.851], [0.133, 8.826, 20.597], [2.089, 2.663, 21.903], [5.484, 4.573, 23.045], [7.648, 1.116, 18.086], [0.213, 0.263, 23.575], [5.464, 7.093, 22.346], [3.724, 6.746, 24.289], [6.906, 8.038, 16.84], [0.219, 9.183, 24.876], [9.138, 2.614, 19.83], [7.774, 9.526, 18.041], [7.213, 9.186, 24.877], [5.88, 4.749, 16.074], [1.983, 4.571, 23.047], [0.224, 6.742, 24.295], [5.586, 2.558, 17.632], [7.239, 5.557, 22.548], [1.914, 9.831, 19.181], [3.035, 1.903, 17.682], [2.56, 4.915, 16.793], [5.473, 9.666, 23.016], [7.528, 10.251, 14.042], [2.04, 4.401, 19.421], [0.308, 0.29, 19.937], [9.074, 7.286, 20.116], [5.475, 2.611, 21.98], [1.97, 7.996, 24.157], [5.547, 10.292, 14.911], [1.807, 1.702, 20.075], [0.253, 3.646, 21.469], [8.977, 7.09, 22.35], [8.967, 9.66, 23.031], [0.075, 4.168, 19.379], [10.455, 1.082, 21.761], [3.364, 9.94, 12.85], [3.698, 7.247, 15.59], [0.521, 7.845, 12.792], [5.64, 5.552, 13.42], [4.849, 8.665, 16.483], [5.584, 1.766, 10.17], [7.087, 2.144, 15.335], [0.31, 3.194, 17.504], [2.448, 1.222, 14.153], [10.49, 2.578, 14.726], [0.915, 9.194, 16.813], [6.282, 6.97, 12.741], [4.834, 7.787, 12.271], [0.795, 0.796, 16.465], [8.427, 5.634, 15.441], [3.818, 0.613, 19.179], [5.816, 3.02, 16.069], [0.281, 5.508, 14.37], [8.499, 10.216, 15.884], [6.408, 4.746, 18.777], [5.437, 1.938, 19.994], [1.977, 2.744, 16.09], [3.074, 9.697, 16.954], [8.141, 3.518, 17.356], [7.469, 5.714, 17.296], [9.114, 1.755, 16.601], [8.714, 6.582, 13.004]]}, "structure_after_r2SCAN": {"cell_angstrom": [10.5, 10.5, 30.0], "elements": "Si O Si O O O O Si Si Si O Si Si O O O O O Si O O O Si Si O O Si O O Si Si O Si O O O O O Si O O Si O O O O O Si Si O O O O Si Si O O O O O O Si Si O O O O Si O Si O O O Hf Hf O Hf Hf O Hf Hf O O O O O O O O O Hf Hf Hf O O O O O O O Hf Hf Hf Hf O O O O Hf O O O Hf O O Hf O O O O O Hf O O O O O Hf O O O O Hf O Hf Hf Hf Hf O O O O O Hf O O O O O Pa O O O O O Pa V O O O Pa V O O O O Pa O O Pa Pa O", "tags": "1111100100001101100111010101011000010011100001010010110000011100101110112221112112112111112221111212111212121111121222121121221211121111121112211111111111111111111111111111", "positions_angstrom": [[7.393, 5.586, 9.846], [2.541, 8.192, 11.067], [1.893, 10.375, 13.454], [1.582, 9.366, 14.631], [7.322, -0.003, 9.986], [4.228, 0.771, 6.07], [3.615, 0.023, 8.425], [10.092, 6.386, 10.131], [8.544, 1.323, 6.186], [1.654, 8.799, 6.69], [7.317, 7.693, 6.168], [6.32, 3.353, 6.222], [9.188, 5.419, 13.958], [6.841, 4.073, 9.827], [10.498, 6.438, 8.612], [8.936, 5.284, 10.224], [8.879, 4.029, 13.151], [3.289, 8.769, 6.521], [4.272, 9.977, 7.04], [6.761, 6.534, 11.01], [10.492, 2.346, 11.776], [9.284, 8.18, 18.072], [1.027, 1.058, 5.902], [5.751, 3.056, 9.23], [3.034, 5.487, 8.087], [6.129, 0.49, 12.376], [7.544, 6.204, 6.81], [9.476, 7.788, 10.687], [8.376, 9.32, 8.05], [3.893, 8.913, 11.569], [5.979, 0.362, 10.75], [3.107, 3.1, 7.196], [0.102, 6.146, 7.032], [7.594, 2.522, 5.638], [7.888, 10.376, 5.77], [8.698, 1.34, 13.41], [9.104, 5.886, 6.503], [1.35, 9.315, 8.232], [0.4, 0.949, 11.023], [9.777, 0.379, 10.005], [0.893, 6.049, 11.033], [2.081, 4.222, 7.732], [1.308, 1.248, 7.507], [0.946, 4.78, 6.724], [2.177, 1.953, 5.123], [0.791, 10.506, 12.299], [8.712, 1.345, 7.831], [1.692, 7.104, 11.973], [7.343, 9.203, 6.77], [6.665, 4.953, 6.23], [6.679, 8.109, 13.888], [1.139, 9.95, 5.643], [4.828, 9.72, 10.55], [3.166, 4.781, 9.602], [8.544, 0.18, 8.954], [5.803, 9.532, 7.162], [6.145, 2.661, 7.701], [0.892, 7.412, 6.382], [7.179, 6.339, 8.389], [9.866, 10.621, 18.053], [1.773, 3.897, 9.313], [9.664, 2.601, 13.189], [2.012, 0.276, 8.618], [4.918, 3.121, 5.385], [2.633, 6.531, 13.158], [10.025, 1.533, 5.541], [1.752, 0.89, 10.093], [9.444, 7.962, 12.312], [4.378, 3.784, 9.409], [3.613, 2.255, 5.896], [3.398, 5.432, 11.026], [8.678, 9.265, 12.753], [1.98, 9.796, 22.809], [8.986, 8.125, 23.939], [0.246, 5.688, 22.331], [0.25, 6.256, 20.381], [8.926, 2.78, 21.797], [4.518, 1.226, 13.611], [8.995, 4.698, 22.836], [1.947, 6.147, 15.087], [5.584, 7.809, 20.073], [7.236, 6.88, 24.067], [7.314, 1.401, 21.6], [7.203, 3.807, 21.104], [5.484, 1.732, 23.513], [2.102, 7.408, 18.425], [2.622, 4.23, 14.263], [4.376, 2.485, 15.208], [9.106, 5.579, 18.632], [5.042, 7.101, 18.217], [3.727, 0.397, 23.346], [7.228, 0.396, 23.358], [5.483, 8.133, 23.932], [3.969, 9.152, 20.228], [3.776, 3.794, 21.33], [4.498, 2.869, 12.512], [0.734, 7.39, 16.156], [3.738, 9.319, 24.649], [5.544, 9.985, 18.027], [8.986, 1.728, 23.529], [2.094, 8.172, 20.256], [3.907, 4.685, 12.816], [3.264, 5.835, 18.35], [3.746, 5.691, 22.329], [3.728, 6.477, 20.368], [1.985, 1.732, 23.511], [7.228, 6.492, 20.43], [1.975, 7.226, 22.132], [7.12, 2.871, 18.997], [3.724, 1.249, 21.516], [7.346, 8.872, 19.702], [0.129, 8.982, 20.428], [2.091, 2.797, 21.701], [5.496, 4.705, 22.826], [7.712, 1.149, 17.963], [0.225, 0.394, 23.356], [5.476, 7.225, 22.127], [3.736, 6.878, 24.07], [6.938, 8.074, 16.696], [0.232, 9.314, 24.658], [9.186, 2.68, 19.64], [7.843, 9.579, 17.843], [7.225, 9.318, 24.658], [5.825, 4.747, 16.01], [1.995, 4.702, 22.828], [0.236, 6.874, 24.076], [5.595, 2.448, 17.49], [7.251, 5.689, 22.329], [1.9, 9.967, 19.026], [3.062, 2.002, 17.543], [2.449, 4.927, 16.663], [5.485, 9.798, 22.797], [7.519, 10.324, 13.959], [2.043, 4.586, 19.232], [0.303, 0.455, 19.755], [9.084, 7.422, 19.928], [5.484, 2.756, 21.789], [1.982, 8.128, 23.938], [5.527, 10.343, 14.82], [1.825, 1.836, 19.869], [0.263, 3.795, 21.249], [8.989, 7.222, 22.131], [8.98, 9.792, 22.812], [0.094, 4.278, 19.165], [10.498, 1.252, 21.572], [3.393, 10.005, 12.72], [3.598, 7.254, 15.733], [0.499, 7.887, 12.758], [5.642, 5.581, 13.391], [4.908, 8.724, 16.368], [5.545, 1.737, 10.098], [7.089, 2.103, 15.174], [0.248, 3.214, 17.328], [2.477, 1.29, 14.022], [10.508, 2.667, 14.617], [1.052, 9.244, 16.766], [6.286, 6.993, 12.707], [4.815, 7.786, 12.228], [0.846, 0.864, 16.23], [8.351, 5.606, 15.338], [3.832, 0.713, 19.037], [5.858, 3.011, 15.969], [0.236, 5.522, 14.273], [8.476, 10.267, 15.781], [6.338, 4.719, 18.643], [5.438, 2.01, 19.839], [2.011, 2.766, 15.911], [3.193, 9.822, 16.913], [8.041, 3.539, 17.173], [7.392, 5.732, 17.206], [9.158, 1.814, 16.452], [8.669, 6.635, 12.949]]}, "run_times": ["melt and quench of 2 cells with the learned potential PET-MAD, 64 runs (172 atoms): 1,989 to 6,439 s each on 4 vCPUs (AMD EPYC, Intel Xeon).", "r²SCAN relaxation, 128 runs (172 atoms): 423 to 2,079 s each on 16 vCPUs (AMD EPYC, Intel Xeon).", "HSE06 single point, 4 runs (172 atoms): 623 to 1,666 s each on 16 vCPUs (AMD EPYC, Intel Xeon)."]}